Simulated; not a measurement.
{"formula": "Sr2GdTaO6", "space_group": "P2_1/c", "property": "relaxed structure and formation energy", "method": {"name": "r²SCAN", "program": "dft", "known_error": "On oxides and halides in our tests, it missed measured formation enthalpies by 0.07 eV per atom and volumes by 1% on average. Its competing phases and elements may have used any of our builds. Put on one zero, their energies agreed within 0.13 meV per atom in nine of ten, but about one magnetic run in fifty ended in another state."}, "notes": ["A learned potential took the relaxation's first steps, and DFT finished it. No distortion of lower symmetry was looked for, except any that an order of spins or orbitals brings, so the crystal may be unstable against one.", "The values with spin–orbit coupling rest on a further run, with no atom moved and the spins started along c. All the others leave it out.", "The hull is built from a list of measured and predicted phases of these elements, in the same method. Most of those were relaxed by a learned potential and then loosely by DFT, which in a few left the potential's cell as it was.", "In our tests the cohesive energies of 22 transition metals missed by 0.4 eV per atom on average, and a compound carries its elements' errors in proportion.", "A label such as O1 counts that element's sites, in the structure's order.", "The relaxed crystal is itself among the listed phases, one from the Materials Project.", "In a wide-gap oxide of Ti, V, Nb, Ta, Mo or W, the gap in r²SCAN is typically 0 to 15% below the measured edge of absorption, by our tests.", "r²SCAN can choose the wrong magnetic order, or give one to a crystal that really has none."], "caution": "Some of these results are doubtful; see the notes after them.", "values": {"formation_energy_eV_per_atom": -3.419, "energy_above_hull_meV_per_atom": 0, "cohesive_energy_eV_per_atom": 6.68, "band_gap_eV": 4.11, "gap_is_direct": true, "least_direct_gap_eV": 4.11, "density_g_per_cm3": 7.05, "volume_Å3_per_atom": 14.34, "magnetic_order": "ferromagnetic", "kind_of_order_is_decided_in_this_method": false, "net_moment_μB_per_formula_unit": 7.0, "formation_energy_with_spin_orbit_eV_per_atom": -3.417, "band_gap_with_spin_orbit_eV": 4.04, "dimensions_of_bonding": 3, "is_polar": false, "nearest_neighbours_Å": {"Ta–O": 2.0, "Gd–O": 2.28, "Sr–O": 2.51}, "neighbours": {"Sr": "8 O at 2.51 to 2.95 Å [2 more O at 3.39 to 3.42 Å]", "Gd": "6 O (4 at 2.28 and 2 at 2.29 Å) [GdO₆ octahedron]", "Ta": "6 O (4 at 2.00 and 2 at 2.01 Å) [TaO₆ octahedron]", "O1": "1 Ta at 2.00 Å, 1 Gd at 2.28 Å and 2 Sr at 2.51 and 2.63 Å", "O2": "1 Ta at 2.00 Å, 1 Gd at 2.28 Å and 3 Sr (1 at 2.53, 1 at 2.80 and 1 at 2.94 Å)", "O3": "1 Ta at 2.01 Å, 1 Gd at 2.29 Å and 3 Sr (1 at 2.53, 1 at 2.79 and 1 at 2.95 Å)"}, "shortest_distances_of_other_pairs_Å": {"Sr–Gd": 3.43, "Sr–Ta": 3.43}, "lowest_mixture_of_other_formulas": [{"formula": "Sr4Ta2O9", "space_group": "P2_1/c", "share_of_atoms": 0.75, "formation_energy_eV_per_atom": -3.276, "structure_is_from": "Alexandria"}, {"formula": "Gd2O3", "space_group": "Ia-3", "share_of_atoms": 0.25, "formation_energy_eV_per_atom": -3.722, "structure_is_from": "the Materials Project"}], "energy_above_that_mixture_meV_per_atom": -31}, "structure": {"cell": {"a": 5.831, "b": 5.932, "c": 10.119, "beta": 124.95}, "sites": [["Sr", "4e", 0.259, 0.0398, 0.7494], ["Gd", "2a", 0, 0, 0], ["Ta", "2d", 0.5, 0, 0.5], ["O", "4e", 0.1819, 0.0278, 0.2679], ["O", "4e", 0.2697, 0.6929, 0.0434], ["O", "4e", 0.3588, 0.2261, 0.0484]], "relaxed_in": "r²SCAN", "before_relaxation": {"source": "a calculated one from the Materials Project", "space_group": "P2_1/c", "cell": {"a": 5.857, "b": 6.009, "c": 10.203, "beta": 124.91}, "sites": [["Sr", "4e", 0.2585, 0.0436, 0.7474], ["Gd", "2a", 0, 0, 0], ["Ta", "2d", 0.5, 0, 0.5], ["O", "4e", 0.182, 0.0308, 0.2679], ["O", "4e", 0.2661, 0.6918, 0.0414], ["O", "4e", 0.36, 0.2274, 0.0503]]}}, "notes_on_the_results": {"notes": ["The lowest orders that were compared lie within 1 meV per magnetic atom of each other, so in this method the crystal would order only below about 10 K, if at all, unless other pairs of spins couple more strongly.", "Through its 8 O, Sr shares faces with 1 Gd and 1 Ta, edges with 4 Sr, 2 Gd and 2 Ta, and corners with 6 Sr, 1 Gd and 1 Ta. Through its 6 O, Gd shares faces with 2 Sr, edges with 4 Sr, and corners with 2 Sr and 6 Ta. Through its 6 O, Ta shares faces with 2 Sr, edges with 4 Sr, and corners with 2 Sr and 6 Gd.", "The formation energy is relative to fcc Sr (ferromagnetic in r²SCAN, unlike the real metal; the moments lower that metal by about 8 meV per Sr atom), ferromagnetic hcp Gd, bcc Ta and O₂ molecules.", "Learned potentials relaxed some other structures of this formula and put them higher, and DFT didn't calculate them. The nearest is in space group Fm-3m, and is estimated to lie about 80 meV per atom higher.", "The magnetic order is undecided, since the lowest states are too close to rank with confidence.", "The gap depends on the order: in r²SCAN and on the same k-points, another state, with opposed spins and no net moment, has a gap that is 0.14 eV wider.", "The band gap is direct, at Γ. Both edges of the gap belong to the majority spin."]}, "run_times": {"relaxation_and_ground_state": ["r²SCAN single point, 6 runs (20 atoms, spin-polarised): from 23 s (24 k-points, light settings) to 39 s (36 k-points) on 4 vCPUs (Intel Xeon), summing to 2.9 min.", "r²SCAN single point, 8 runs (spin-polarised): from 14 s (40 atoms, 12 k-points, light settings) to 29 s (20 atoms, 150 k-points) on 16 vCPUs, summing to 2.9 min.", "r²SCAN relaxation (20 atoms, 36 k-points, spin-polarised, 5 steps): 26 s on 16 vCPUs (Intel Xeon).", "r²SCAN single point with band energies, 3 runs (20 atoms, spin-polarised): from 15 s (150 k-points, bands at 27 k-points) to 45 s (150 k-points, bands at 96 k-points) on 16 vCPUs, summing to 81 s.", "r²SCAN+SOC single point with band energies (20 atoms, 24 k-points, bands at 17 k-points): 15 s on 16 vCPUs (AMD EPYC).", "Together these used 90 vCPU-minutes."]}}